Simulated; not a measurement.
{"formula": "TaCl3", "space_group": "C2/m", "property": "relaxed structure and ground state", "method": {"name": "AM05", "program": "VASP 6.6.1", "in_general": "The crystal is relaxed with density functional theory in VASP, a plane-wave PAW code, using AM05, a GGA functional, with spin. DFT starts from a learned potential's guess (PET-MAD or PET-OMat) where that lies near the starting structure, and from the starting structure too where the guess goes far. A few collinear magnetic orders are tried wherever a moment survives, and the relaxation keeps the starting symmetry unless such an order lowers it. All this is at 0 K, for perfectly ordered crystals, without zero-point energy, spin–orbit coupling, a Hubbard U or long-range dispersion forces. VASP gives the energies, forces and stresses, and our own optimiser moves the atoms and the cell, with the stress corrected for the finite cutoff.", "caveats": ["We have no measured structure of TaCl₃. This layered one is hypothetical, and may not be the solid that was measured."]}, "caution": "Some of these results are doubtful; see the notes after them.", "structure": {"cell": {"a": 6.189, "b": 9.782, "c": 9.749, "beta": 100.58}, "sites": [["Ta", "4g", 0, 0.1341, 0], ["Cl", "4i", 0.2189, 0, 0.1791], ["Cl", "8j", 0.2139, 0.3314, 0.1382]], "relaxed_in": "AM05", "starting_structure": "a calculated one from the Alexandria database", "before_relaxation": {"space_group": "C2/m", "cell": {"a": 6.27, "b": 9.908, "c": 7.111, "beta": 105.27}, "sites": [["Ta", "4g", 0, 0.1333, 0], ["Cl", "4i", 0.2424, 0, 0.2536], ["Cl", "8j", 0.2338, 0.3306, 0.1957]]}}, "values": {"volume_Å3_per_atom": 36.26, "density_g_per_cm3": 3.29, "band_gap_eV": 0.35, "least_direct_gap_eV": 0.35, "magnetic_order": "none"}, "notes_on_the_results": {"notes": ["Relaxed TaCl₃: space group C2/m, 8 atoms in the primitive cell, 36.26 Å³ per atom, 3.29 g/cm³", "Neighbours: Ta has 6 Cl (2 at 2.40, 2 at 2.44 and 2 at 2.58 Å) and 1 Ta at 2.62 Å [TaCl₆ octahedron, angles 80 to 114°]. Cl1 has 2 Ta at 2.40 Å (66° apart). Cl2 has 2 Ta at 2.44 and 2.58 Å (100° apart).", "The strongest bonds, judged by their lengths, form layers, and the shortest contact between those is Cl–Cl at 6.58 Å.", "DFT ends in this structure both from the starting structure and from a learned potential's guess.", "Elemental Cl couldn't be calculated in AM05, so there is no formation energy.", "Magnetism: no moments survive from a start with parallel spins.", "Band gap (AM05): 0.35 eV, direct, at the zone-boundary point k = (0, 1, 0). Here k is in the reciprocal axes of the conventional cell."], "on_the_method": {"caveats": ["Its layers, chains or molecules are all but unbound in this functional, so its volume probably depends on where the relaxation stopped."]}}, "run_times": {"this_calculation": ["The learned potential PET-MAD, first guess at the structure, which DFT may not use (8 atoms): 10 s on 4 vCPUs (AMD EPYC).", "VASP, AM05 single point, 4 runs (8 atoms): from 28 s (24 k-points, spin-polarised, light settings) to 8.8 min (96 k-points) on 16 vCPUs (AMD EPYC), summing to 16 min.", "The learned potential PET-OMat, finite-difference Hessian to precondition DFT's relaxation, 8 runs (8 atoms): 9 to 11 s each on 4 vCPUs (AMD EPYC), summing to 80 s.", "VASP, AM05 relaxation, 8 runs (8 atoms): from 3.9 min (24 k-points, 10 steps) to 18 min (45 k-points, 3 steps) on 16 vCPUs (AMD EPYC), summing to 70 min.", "VASP, AM05 single point, with its SCF unconverged, 3 runs (8 atoms, 45 k-points, light settings): from 5.1 min to 18 min (spin-polarised) on 16 vCPUs, summing to 31 min.", "VASP, check of an input that wasn't run, unfinished, 2 runs: 2 s each on 16 vCPUs.", "VASP, AM05 single point with band energies (8 atoms, 63 k-points, bands at 196 k-points): 5.6 min on 16 vCPUs (Intel Xeon).", "Together these used 33 vCPU-hours."]}}